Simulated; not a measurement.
{"formula": "Sc4Hf3O12", "space_group": "P1", "property": "relaxed structure and formation energy", "method": {"name": "r²SCAN", "program": "dft", "known_error": "On oxides and halides in our tests, it missed measured formation enthalpies by 0.07 eV per atom and volumes by 1% on average. Its competing phases and elements may have used any of our builds. Put on one zero, their energies agreed within 0.13 meV per atom in nine of ten, but about one magnetic run in fifty ended in another state."}, "notes": ["A learned potential took the relaxation's first steps, and DFT finished it. No distortion of lower symmetry was looked for, except any that an order of spins or orbitals brings, so the crystal may be unstable against one.", "The values with spin–orbit coupling rest on a further run, with no atom moved. All the others leave it out.", "The hull is built from a list of measured and predicted phases of these elements, in the same method. Most of those were relaxed by a learned potential and then loosely by DFT, which in a few left the potential's cell as it was.", "In our tests the cohesive energies of 22 transition metals missed by 0.4 eV per atom on average, and a compound carries its elements' errors in proportion.", "A label such as Sc1 counts that element's sites, in the structure's order.", "The formation energy is relative to hcp Sc (ferromagnetic in r²SCAN, unlike the real metal; the moments lower that metal by about 40 meV per Sc atom), hcp Hf and O₂ molecules.", "The relaxed crystal is itself among the listed phases, one from the Materials Project.", "The gap in r²SCAN is typically 20 to 30% too narrow, by our tests."], "values": {"formation_energy_eV_per_atom": -3.816, "energy_above_hull_meV_per_atom": 15, "cohesive_energy_eV_per_atom": 7.46, "band_gap_eV": 4.76, "gap_is_direct": false, "least_direct_gap_eV": 4.82, "density_g_per_cm3": 6.85, "volume_Å3_per_atom": 11.58, "magnetic_order": "none", "formation_energy_with_spin_orbit_eV_per_atom": -3.814, "band_gap_with_spin_orbit_eV": 4.75, "least_direct_gap_with_spin_orbit_eV": 4.81, "dimensions_of_bonding": 3, "is_polar": true, "nearest_neighbours_Å": {"Hf–O": 2.03, "Sc–O": 2.05}, "neighbours": {"Sc1, Sc2, Sc4, Sc5, Sc6, Sc7, Sc9, Sc10, Sc11 and Sc12": "7 O (6 at 2.05 to 2.31 and 1 at 2.58 to 2.73 Å)", "Sc3": "7 O at 2.08 to 2.51 Å", "Sc8": "6 O at 2.07 to 2.11 Å [ScO₆ octahedron, angles 79 to 103°]", "Hf1 and Hf6": "6 O at 2.04 to 2.09 Å [HfO₆ octahedron, angles 79 to 102°]", "Hf2, Hf4, Hf5, Hf8 and Hf9": "7 O at 2.03 to 2.43 Å", "Hf3 and Hf7": "7 O (6 at 2.06 to 2.19 and 1 at 2.51 to 2.52 Å)", "O1, O10 and O12": "3 Sc at 2.05 to 2.16 Å and 1 Hf at 2.18 to 2.33 Å", "O2, O3, O14, O20 and O33": "2 Hf (1 at 2.05 to 2.10 and 1 at 2.40 to 2.52 Å) and 2 Sc at 2.08 to 2.14 Å", "O4 and O27": "2 Sc at 2.07 to 2.16 Å and 2 Hf at 2.14 to 2.24 Å", "O5, O17 and O34": "2 Hf at 2.06 to 2.15 Å and 2 Sc at 2.19 to 2.31 Å", "O6, O8, O18 and O30": "1 Hf at 2.04 to 2.05 Å and 3 Sc (2 at 2.07 to 2.10 and 1 at 2.51 to 2.63 Å)", "O7, O11, O13, O25 and O36": "1 Hf at 2.03 to 2.14 Å and 3 Sc at 2.06 to 2.27 Å", "O9, O21, O23 and O35": "2 Hf at 2.06 to 2.09 Å and 2 Sc (1 at 2.09 to 2.11 and 1 at 2.60 to 2.63 Å)", "O15, O24 and O31": "2 Hf at 2.04 to 2.22 Å and 2 Sc at 2.08 to 2.29 Å", "O16 and O28": "2 Hf at 2.06 to 2.07 Å and 2 Sc (1 at 2.12 and 1 at 2.68 to 2.73 Å)", "O19": "1 Hf at 2.03 Å and 3 Sc (1 at 2.11, 1 at 2.14 and 1 at 2.27 Å)", "O22": "3 Sc (1 at 2.07, 1 at 2.14 and 1 at 2.16 Å) and 1 Hf at 2.17 Å", "O26": "3 Hf (1 at 2.09, 1 at 2.13 and 1 at 2.43 Å) and 1 Sc at 2.10 Å", "O29": "1 Sc at 2.09 Å and 3 Hf (1 at 2.16, 1 at 2.18 and 1 at 2.27 Å)", "O32": "3 Hf (1 at 2.08, 1 at 2.09 and 1 at 2.11 Å) and 1 Sc at 2.71 Å"}, "shortest_distances_of_other_pairs_Å": {"Sc–Hf": 3.31, "Sc–Sc": 3.31, "Hf–Hf": 3.38}, "lowest_mixture_of_other_formulas": [{"formula": "Sc2O3", "space_group": "Ia-3", "share_of_atoms": 0.526, "formation_energy_eV_per_atom": -3.857, "structure_is_from": "the Materials Project"}, {"formula": "HfO2", "space_group": "P2_1/c", "share_of_atoms": 0.474, "formation_energy_eV_per_atom": -3.802, "structure_is_from": "the Materials Project"}], "energy_above_that_mixture_meV_per_atom": 15}, "structure": {"cell": {"a": 6.14, "b": 6.152, "c": 18.028, "alpha": 96.67, "beta": 96.77, "gamma": 99.67}, "sites": [["Sc", "1a", 0, 0, 0], ["Sc", "1a", 0.0018, 0.1083, 0.8238], ["Sc", "1a", 0.1225, 0.7715, 0.4054], ["Sc", "1a", 0.1323, 0.6571, 0.5815], ["Sc", "1a", 0.2297, 0.5852, 0.7626], ["Sc", "1a", 0.3291, 0.3241, 0.3336], ["Sc", "1a", 0.3376, 0.441, 0.1579], ["Sc", "1a", 0.3891, 0.2122, 0.5351], ["Sc", "1a", 0.4623, 0.9886, 0.9164], ["Sc", "1a", 0.5628, 0.9155, 0.0957], ["Sc", "1a", 0.6649, 0.6614, 0.667], ["Sc", "1a", 0.7971, 0.3207, 0.2507], ["Hf", "1a", 0.0661, 0.8849, 0.2012], ["Hf", "1a", 0.2222, 0.5137, 0.9713], ["Hf", "1a", 0.4585, 0.1037, 0.7392], ["Hf", "1a", 0.554, 0.8434, 0.305], ["Hf", "1a", 0.6448, 0.7758, 0.4919], ["Hf", "1a", 0.732, 0.5524, 0.8673], ["Hf", "1a", 0.7916, 0.4361, 0.0742], ["Hf", "1a", 0.8862, 0.1858, 0.6375], ["Hf", "1a", 0.9045, 0.2529, 0.4337], ["O", "1a", 0.0208, 0.4405, 0.3461], ["O", "1a", 0.0328, 0.4625, 0.8435], ["O", "1a", 0.0938, 0.3066, 0.5608], ["O", "1a", 0.1019, 0.3283, 0.0626], ["O", "1a", 0.1657, 0.226, 0.7231], ["O", "1a", 0.1786, 0.2215, 0.2216], ["O", "1a", 0.2181, 0.1906, 0.9305], ["O", "1a", 0.2185, 0.1895, 0.4277], ["O", "1a", 0.2297, 0.8899, 0.3092], ["O", "1a", 0.2518, 0.9126, 0.8088], ["O", "1a", 0.2844, 0.8628, 0.0103], ["O", "1a", 0.3, 0.8625, 0.5132], ["O", "1a", 0.3579, 0.7855, 0.6768], ["O", "1a", 0.3674, 0.7947, 0.1776], ["O", "1a", 0.4354, 0.6511, 0.394], ["O", "1a", 0.4489, 0.6395, 0.9033], ["O", "1a", 0.4989, 0.5567, 0.0587], ["O", "1a", 0.5103, 0.5529, 0.5573], ["O", "1a", 0.5524, 0.521, 0.2638], ["O", "1a", 0.5588, 0.5233, 0.761], ["O", "1a", 0.5611, 0.2237, 0.6429], ["O", "1a", 0.5871, 0.2427, 0.1426], ["O", "1a", 0.6184, 0.2082, 0.8484], ["O", "1a", 0.6216, 0.1972, 0.3472], ["O", "1a", 0.692, 0.1171, 0.0106], ["O", "1a", 0.6905, 0.1232, 0.5095], ["O", "1a", 0.7693, 0.9938, 0.7284], ["O", "1a", 0.7843, 0.9716, 0.2388], ["O", "1a", 0.8253, 0.8953, 0.3968], ["O", "1a", 0.8477, 0.8884, 0.8886], ["O", "1a", 0.8815, 0.8603, 0.5947], ["O", "1a", 0.8907, 0.5499, 0.9754], ["O", "1a", 0.8925, 0.8527, 0.0942], ["O", "1a", 0.8962, 0.5763, 0.4765], ["O", "1a", 0.951, 0.5415, 0.1832], ["O", "1a", 0.9546, 0.5329, 0.676]], "relaxed_in": "r²SCAN", "before_relaxation": {"source": "a calculated one from the Materials Project", "space_group": "P1", "cell": {"a": 6.178, "b": 6.193, "c": 18.152, "alpha": 96.71, "beta": 96.82, "gamma": 99.65}, "sites": [["Sc", "1a", 0, 0, 0], ["Sc", "1a", 0.0034, 0.1065, 0.8242], ["Sc", "1a", 0.124, 0.7697, 0.4049], ["Sc", "1a", 0.1323, 0.656, 0.5816], ["Sc", "1a", 0.2309, 0.5838, 0.763], ["Sc", "1a", 0.33, 0.324, 0.3334], ["Sc", "1a", 0.3383, 0.4402, 0.1577], ["Sc", "1a", 0.3909, 0.2115, 0.5351], ["Sc", "1a", 0.4619, 0.9869, 0.9163], ["Sc", "1a", 0.5624, 0.9142, 0.0953], ["Sc", "1a", 0.6668, 0.6621, 0.6674], ["Sc", "1a", 0.7973, 0.3198, 0.2503], ["Hf", "1a", 0.0659, 0.8838, 0.201], ["Hf", "1a", 0.2218, 0.5127, 0.9714], ["Hf", "1a", 0.4599, 0.102, 0.739], ["Hf", "1a", 0.5555, 0.8429, 0.3051], ["Hf", "1a", 0.6478, 0.7757, 0.4916], ["Hf", "1a", 0.7316, 0.5504, 0.8675], ["Hf", "1a", 0.791, 0.4343, 0.0738], ["Hf", "1a", 0.8893, 0.1853, 0.6381], ["Hf", "1a", 0.9042, 0.2519, 0.4331], ["O", "1a", 0.021, 0.4398, 0.346], ["O", "1a", 0.0314, 0.4605, 0.8434], ["O", "1a", 0.0956, 0.3061, 0.5615], ["O", "1a", 0.1014, 0.329, 0.0625], ["O", "1a", 0.1678, 0.2242, 0.7228], ["O", "1a", 0.1787, 0.2202, 0.2214], ["O", "1a", 0.2183, 0.19, 0.9308], ["O", "1a", 0.2187, 0.1914, 0.4279], ["O", "1a", 0.2314, 0.888, 0.3087], ["O", "1a", 0.2527, 0.9114, 0.8085], ["O", "1a", 0.2834, 0.8602, 0.01], ["O", "1a", 0.3016, 0.8607, 0.5128], ["O", "1a", 0.3589, 0.7856, 0.6767], ["O", "1a", 0.3657, 0.7933, 0.1769], ["O", "1a", 0.4384, 0.6513, 0.394], ["O", "1a", 0.4485, 0.6371, 0.9033], ["O", "1a", 0.4993, 0.5549, 0.058], ["O", "1a", 0.5135, 0.553, 0.5572], ["O", "1a", 0.5528, 0.5213, 0.2638], ["O", "1a", 0.5605, 0.5239, 0.7612], ["O", "1a", 0.564, 0.2209, 0.6428], ["O", "1a", 0.5872, 0.2418, 0.1422], ["O", "1a", 0.616, 0.2077, 0.848], ["O", "1a", 0.6225, 0.196, 0.3472], ["O", "1a", 0.6914, 0.1169, 0.0104], ["O", "1a", 0.6918, 0.1216, 0.5086], ["O", "1a", 0.7708, 0.9935, 0.7284], ["O", "1a", 0.785, 0.9703, 0.2392], ["O", "1a", 0.8268, 0.8949, 0.3965], ["O", "1a", 0.8479, 0.8861, 0.8886], ["O", "1a", 0.8832, 0.861, 0.5945], ["O", "1a", 0.8902, 0.547, 0.9752], ["O", "1a", 0.8931, 0.8545, 0.0945], ["O", "1a", 0.8958, 0.5743, 0.4763], ["O", "1a", 0.9478, 0.5421, 0.1827], ["O", "1a", 0.9557, 0.5315, 0.6762]]}}, "notes_on_the_results": {"notes": ["Through its 6 to 7 O, each Sc shares edges with 3 to 6 Sc and 3 to 5 Hf, and corners with 0 to 2 Sc and 1 to 4 Hf. Through its 6 to 7 O, each Hf shares edges with 4 to 7 Sc and 2 to 3 Hf, and corners with 1 to 5 Sc and 1 to 2 Hf.", "Another structure of this formula, one from the Materials Project in space group P-1, is level with the crystal, and has nearly the same volume.", "No moments survive from a start with parallel spins.", "The band gap is indirect, from a point near k = (−0.52, 0.1, 0.29) to the zone-boundary point k = (−0.5, 0.5, 0.5). The least direct gap lies at a point near k = (0.43, −0.57, 0). Here k is in the reciprocal axes of the conventional cell."]}, "run_times": {"relaxation_and_ground_state": ["The learned potential PET-MAD, first guess at the structure, which DFT may not use (57 atoms): 27 s on 4 vCPUs (AMD EPYC).", "r²SCAN single point, 3 runs (57 atoms): from 14 s (12 k-points) to 56 s (60 k-points) on 16 vCPUs (AMD EPYC), summing to 2.0 min.", "r²SCAN relaxation (57 atoms, 16 k-points, 6 steps): 38 s on 16 vCPUs (AMD EPYC).", "r²SCAN single point with band energies, 2 runs (57 atoms, 16 k-points): 76 s (bands at 75 k-points) and 95 s (bands at 62 k-points) on 16 vCPUs (AMD EPYC).", "r²SCAN+SOC single point with band energies (57 atoms, 12 k-points, bands at 15 k-points): 2.4 min on 16 vCPUs (AMD EPYC).", "Together these used 2.1 vCPU-hours."]}}